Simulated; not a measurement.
{"series": "A stack of MoSe₂, WSe₂ and WSe₂, from the bottom", "what_changes": "the stacking", "about": "These values are gathered from the members' own records, and the series may have further members that aren't given here. A pair of members is compared in the methods that have both. The methods disagree on it if two put it in opposite orders, each by more than any stated margin, and it's otherwise too close to tell if one is within that margin. Signs are counted likewise. A percentage is null where the mean size is within the margin. Agreement between methods doesn't show that they're right.", "quantities": [{"quantity": "the potential's step, in mV", "methods_and_checks": ["Plane-wave PAW DFT in VASP, for free-standing layers with static nuclei, each in its method's own structure. Any values in HSE06 or the RPA are instead single points on the r²SCAN+rVV10 structures. Each layer's type of structure is assumed, and it may never have been made in that form. A stacking's letters are its planes' sites from the bottom, with capitals for the anions and a space between layers. A step is the electrostatic potential in the vacuum above less that below. r²SCAN+rVV10's steps are 10% off measured ones in bilayers and 20% in thicker stacks, for BN and dichalcogenides. It puts MoS₂'s above those of WS₂, MoSe₂ and WSe₂, where the one study of all four puts it lowest. Binding energies and gaps weren't checked against measurements. "], "members": [{"member": "MoSe₂, WSe₂ and WSe₂, as AbA BaB AbA", "r²SCAN+rVV10": 35.3, "LDA": 45.0, "HSE06-D3(BJ)": 28.2}, {"member": "MoSe₂, WSe₂ and WSe₂, as AbA BaB AcA", "r²SCAN+rVV10": -12.5, "LDA": -20.2, "HSE06-D3(BJ)": -16.4}, {"member": "MoSe₂, WSe₂ and WSe₂, as AbA BaB CbC", "r²SCAN+rVV10": 82.8, "LDA": 110.9, "HSE06-D3(BJ)": 72.6}, {"member": "MoSe₂, WSe₂ and WSe₂, as AbA BcB AbA", "r²SCAN+rVV10": 35.0, "LDA": 43.7, "HSE06-D3(BJ)": 27.3}, {"member": "MoSe₂, WSe₂ and WSe₂, as AbA BcB CaC", "r²SCAN+rVV10": -60.2, "LDA": -87.9, "HSE06-D3(BJ)": -61.7}, {"member": "MoSe₂, WSe₂ and WSe₂, as AbA BcB CbC", "r²SCAN+rVV10": -12.7, "LDA": -22.3, "HSE06-D3(BJ)": -17.4}, {"member": "MoSe₂, WSe₂ and WSe₂, as AbA CaC AbA", "r²SCAN+rVV10": 36.1, "LDA": 47.5, "HSE06-D3(BJ)": 29.6}, {"member": "MoSe₂, WSe₂ and WSe₂, as AbA CaC AcA", "r²SCAN+rVV10": 83.9, "LDA": 112.6, "HSE06-D3(BJ)": 74.1}, {"member": "MoSe₂, WSe₂ and WSe₂, as AbA CaC BcB", "r²SCAN+rVV10": 131.8, "LDA": 178.9, "HSE06-D3(BJ)": 119.0}], "agreement": {"margin": 2.0, "all methods": {"on_each_member's_sign": {"agree": 9, "disagree": 0}, "on_each_pair's_order": {"agree": 31, "disagree": 0, "too_close_to_tell": 5}}, "LDA against r²SCAN+rVV10": {"on_each_member's_sign": {"agree": 9, "disagree": 0}, "on_each_pair's_order": {"agree": 31, "disagree": 0, "too_close_to_tell": 5}, "mean_difference": 9.86, "mean_absolute_difference_as_percent_of_the_mean_size": 36.4, "mean_absolute_difference_in_changes_between_members_as_percent_of_their_mean_size": 39.1}, "HSE06-D3(BJ) against r²SCAN+rVV10": {"on_each_member's_sign": {"agree": 9, "disagree": 0}, "on_each_pair's_order": {"agree": 31, "disagree": 0, "too_close_to_tell": 5}, "mean_difference": -7.13, "mean_absolute_difference_as_percent_of_the_mean_size": 13.1, "mean_absolute_difference_in_changes_between_members_as_percent_of_their_mean_size": 6.0}}}, {"quantity": "the binding energy per interface, in meV/Å²"}, {"quantity": "the gap, in eV", "methods_and_checks": ["Plane-wave PAW DFT in VASP, for free-standing layers with static nuclei, each in its method's own structure. Any values in HSE06 or the RPA are instead single points on the r²SCAN+rVV10 structures. Each layer's type of structure is assumed, and it may never have been made in that form. A stacking's letters are its planes' sites from the bottom, with capitals for the anions and a space between layers. A step is the electrostatic potential in the vacuum above less that below. r²SCAN+rVV10's steps are 10% off measured ones in bilayers and 20% in thicker stacks, for BN and dichalcogenides. It puts MoS₂'s above those of WS₂, MoSe₂ and WSe₂, where the one study of all four puts it lowest. Binding energies and gaps weren't checked against measurements. "], "members": [{"member": "MoSe₂, WSe₂ and WSe₂, as AbA BaB AbA", "r²SCAN+rVV10": 1.176, "LDA": 0.989, "HSE06": 1.543}, {"member": "MoSe₂, WSe₂ and WSe₂, as AbA BaB AcA", "r²SCAN+rVV10": 1.163, "LDA": 0.989, "HSE06": 1.53}, {"member": "MoSe₂, WSe₂ and WSe₂, as AbA BaB CbC", "r²SCAN+rVV10": 1.188, "LDA": 1.007, "HSE06": 1.554}, {"member": "MoSe₂, WSe₂ and WSe₂, as AbA BcB AbA", "r²SCAN+rVV10": 1.145, "LDA": 1.008, "HSE06": 1.513}, {"member": "MoSe₂, WSe₂ and WSe₂, as AbA BcB CaC", "r²SCAN+rVV10": 1.12, "LDA": 0.984, "HSE06": 1.49}, {"member": "MoSe₂, WSe₂ and WSe₂, as AbA BcB CbC", "r²SCAN+rVV10": 1.133, "LDA": 0.988, "HSE06": 1.502}, {"member": "MoSe₂, WSe₂ and WSe₂, as AbA CaC AbA", "r²SCAN+rVV10": 1.198, "LDA": 1.041, "HSE06": 1.563}, {"member": "MoSe₂, WSe₂ and WSe₂, as AbA CaC AcA", "r²SCAN+rVV10": 1.21, "LDA": 1.029, "HSE06": 1.575}, {"member": "MoSe₂, WSe₂ and WSe₂, as AbA CaC BcB", "r²SCAN+rVV10": 1.218, "LDA": 1.047, "HSE06": 1.583}], "agreement": {"margin": 0.01, "all methods": {"on_each_member's_sign": {"agree": 9, "disagree": 0}, "on_each_pair's_order": {"agree": 17, "disagree": 8, "too_close_to_tell": 11}}, "LDA against r²SCAN+rVV10": {"on_each_member's_sign": {"agree": 9, "disagree": 0}, "on_each_pair's_order": {"agree": 23, "disagree": 3, "too_close_to_tell": 10}, "mean_difference": -0.163, "mean_absolute_difference_as_percent_of_the_mean_size": 13.9, "mean_absolute_difference_in_changes_between_members_as_percent_of_their_mean_size": 56.4}, "HSE06 against r²SCAN+rVV10": {"on_each_member's_sign": {"agree": 9, "disagree": 0}, "on_each_pair's_order": {"agree": 34, "disagree": 0, "too_close_to_tell": 2}, "mean_difference": 0.367, "mean_absolute_difference_as_percent_of_the_mean_size": 31.3, "mean_absolute_difference_in_changes_between_members_as_percent_of_their_mean_size": 5.2}}}]}